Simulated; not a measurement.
{"material": "amorphous SiO₂/largely crystalline HfO₂ with an oxide layer of 50% Ca and 50% Sn", "family": "dipole layers between amorphous silica and largely crystalline hafnia", "design": {"dopant": "Sn", "codopant": "Ca", "share": 50}, "added_cations_1e14_per_cm2": {"Ca": 3.63, "Sn": 3.63}, "method": "Learned potentials made this structure. NEP89 quenched the two films, and PET-MAD relaxed them, and then, with every mass set to 25 u, melted the middle of the stack at 5000 K, held it at 3200 K for 4.5 ps, cooled it to 1400 K in 9 ps and then to 100 K, and relaxed it. r²SCAN at 500 eV (PAW, Γ point, dipole correction) then relaxed it for up to 12 steps, towards 0.12 eV/Å. Atoms tagged 0 stayed where the potentials put them, and those tagged 2 moved as one body. The undoped stacks' and crystalline oxides' values were calculated beforehand in the DFT code, with the same PAW files. A threshold shift is the vacuum step of a blank, which is the same stack with a layer of HfO₂, less this stack's.", "check_against_measurements": "This method missed its check: for six elements, differences between mean shifts were 0.32 V off, where 0.25 was allowed and predicting no change gives 0.44. That supports a large change's direction, and not its size. The other quantities are unchecked. No measured shift was compared for Ca. No measured shift was compared for Sn.", "limits": "There is no silicon channel, gate metal or fixed charge, and the layer was put at the interface by hand. The potentials have no explicit long-range electrostatics. PET-MAD's energies favour large dipoles more than r²SCAN's do, so it probably exaggerates differences between layers. The slab's free faces can set its gap. The melt's height is fixed by an assumed volume for each oxide, which the added thickness mostly repeats.", "note": "This is one small glass. Its step scatters from glass to glass by 0.6 to 1.2 V, depending on the layer, so only the mean of many is a prediction. A state's shares are as the DFT code divides it among the atoms, and another division would give other shares.", "zero_of_the_shifts": "The blank only adds HfO₂ to HfO₂, which should shift nothing, yet its vacuum step lies 0.26 ± 0.05 V from that of the stack with no layer, for an unknown cause. So the zero of these shifts is unsure by about that much, and those from the blank were mostly more negative than the measured ones.", "threshold_shift_of_all_cells_V": {"mean": -0.522, "standard_error": 0.074, "cells": 123, "mean_from_the_stack_with_no_layer": -0.273}, "r2SCAN": {"vacuum_step_hafnia_less_silica_eV": -0.677, "slab_gap_eV": 3.364, "highest_filled_state_shares": {"Si": 0.02, "O": 0.95, "Hf": 0.0, "Ca": 0.01, "Sn": 0.01}, "lowest_empty_state_shares": {"Si": 0.01, "O": 0.55, "Hf": 0.16, "Ca": 0.02, "Sn": 0.26}, "threshold_shift_V": -1.465, "largest_force_left_eV_per_angstrom": 0.094, "dopants": {"Ca": {"effective_coordination_number": 5.37, "oxygen_bond_angstrom": 2.358, "share_of_its_oxygens_on_Si": 0.84, "share_of_its_oxygens_on_Hf": 0.32}, "Sn": {"effective_coordination_number": 5.28, "oxygen_bond_angstrom": 2.035, "share_of_its_oxygens_on_Si": 0.24, "share_of_its_oxygens_on_Hf": 0.71}}, "Si_O_Si_bridges": 40, "oxygens_on_one_Si": 16, "O_O_bonds": 0}, "structure_from_the_learned_potentials": {"cell_angstrom": [10.5, 10.5, 29.0], "elements": "Si Si O O O Si O Si Si O O Si O O Si O O O O O O Si O O Si Si Si Si O O O Si O O O O Si O Si O O O O O Si O O O Si O O Si O Si O O Si O O O Si O Si O O O O O Si O Si O Hf O Hf O O O O O O O O O Hf Hf Hf Hf O O O O O O O Hf Hf Hf O O O O O Hf Hf O O O O Hf O Hf O O O Hf O Hf Hf O Hf O O Hf O O O O Hf Hf Hf O Hf O O O O O Hf O Hf O O O Ca O Ca O O O Sn Ca O Sn Ca O O O Sn Sn O O O O", "tags": "11010011101110000100101101000010011000100000001101111100010111110011101111111111112121212122211211222122222122221212212212121221212111212111122211111111111111111111", "positions_angstrom": [[9.015, 5.152, 13.238], [5.796, 7.585, 9.645], [6.332, 1.3, 5.322], [3.288, 4.608, 12.855], [5.314, 8.679, 8.53], [4.929, 1.329, 6.176], [4.511, 2.927, 10.907], [8.266, 3.916, 10.722], [1.163, 0.034, 12.24], [9.841, 3.925, 7.05], [7.17, 2.846, 11.236], [6.584, 8.377, 16.523], [1.893, 2.932, 11.403], [1.359, 10.039, 5.569], [8.41, 9.022, 7.517], [3.289, 8.158, 5.749], [5.456, 6.79, 6.546], [8.273, 5.207, 11.676], [3.045, 9.826, 7.762], [9.927, 9.384, 7.088], [4.568, 6.674, 10.132], [8.284, 3.799, 7.511], [0.341, 0.99, 11.164], [8.617, 3.696, 13.9], [10.483, 0.13, 6.214], [8.835, 9.977, 16.972], [7.74, 1.018, 6.097], [6.879, 6.454, 7.24], [4.402, 2.863, 6.256], [0.426, 1.409, 7.084], [1.5, 9.107, 11.444], [3.821, 6.833, 6.528], [3.861, 0.31, 5.486], [5.582, 1.585, 12.808], [5.934, 9.873, 13.996], [8.003, 7.577, 6.912], [0.567, 2.962, 7.476], [3.082, 6.84, 8.007], [0.564, 2.527, 10.635], [7.867, 2.301, 7.083], [8.279, 9.181, 9.109], [9.19, 0.723, 5.343], [6.716, 6.516, 8.859], [3.444, 5.372, 5.902], [4.472, 10.071, 8.535], [1.948, 3.514, 6.901], [7.634, 1.369, 14.5], [3.889, 10.103, 10.095], [2.856, 9.693, 6.132], [7.839, 4.404, 16.755], [9.671, 3.173, 11.163], [3.545, 5.806, 9.219], [6.523, 8.413, 10.831], [6.085, 0.941, 14.225], [8.104, 3.951, 9.103], [0.556, 2.949, 9.094], [3.469, 4.04, 6.852], [5.283, 1.522, 15.503], [7.447, 10.14, 6.879], [0.362, 0.069, 13.644], [5.815, 1.955, 11.274], [3.797, 8.372, 12.331], [3.218, 3.86, 11.437], [0.025, 5.613, 13.09], [3.98, 4.497, 8.357], [5.157, 0.792, 7.71], [2.767, 0.405, 12.336], [6.361, 0.605, 10.356], [3.178, 9.542, 11.464], [7.414, 4.981, 6.815], [7.43, 9.774, 10.476], [8.312, 10.013, 11.778], [7.706, 4.002, 18.844], [3.222, 6.584, 14.866], [7.569, 1.016, 19.566], [9.215, 2.64, 20.017], [2.799, 0.128, 15.362], [2.646, 5.24, 19.722], [5.811, 4.555, 14.105], [2.494, 8.645, 19.986], [0.463, 3.905, 18.561], [6.242, 5.368, 19.142], [2.458, 9.616, 23.669], [6.244, 2.774, 19.955], [2.456, 2.932, 22.143], [4.378, 1.802, 19.583], [5.956, 8.18, 22.149], [0.701, 8.868, 19.007], [4.206, 6.777, 21.663], [0.01, 0.178, 19.301], [9.458, 9.612, 23.674], [7.706, 9.299, 21.856], [2.456, 1.555, 23.616], [5.941, 8.092, 19.961], [9.467, 8.049, 19.987], [4.208, 0.266, 23.241], [3.627, 1.476, 16.547], [8.552, 2.656, 15.812], [2.457, 6.806, 23.619], [0.707, 9.299, 21.853], [0.709, 6.778, 21.662], [10.14, 9.037, 17.122], [0.706, 4.049, 21.851], [5.956, 2.932, 22.144], [7.708, 0.265, 23.242], [2.454, 4.364, 23.67], [7.705, 6.779, 21.663], [2.479, 2.444, 20.106], [4.205, 1.528, 21.66], [7.707, 5.515, 23.242], [0.709, 1.527, 21.658], [9.457, 2.931, 22.143], [8.948, 5.438, 19.468], [5.958, 4.36, 23.673], [5.756, 0.24, 19.731], [4.206, 5.516, 23.244], [7.708, 1.527, 21.659], [7.677, 7.097, 19.47], [0.707, 5.515, 23.241], [9.457, 6.802, 23.616], [0.659, 1.984, 19.422], [4.207, 4.05, 21.855], [10.348, 3.327, 15.667], [9.457, 8.181, 22.147], [0.822, 6.871, 18.232], [4.21, 9.302, 21.852], [9.457, 1.551, 23.612], [8.181, 6.278, 14.142], [2.458, 8.182, 22.146], [4.347, 8.969, 18.931], [0.708, 0.266, 23.24], [1.579, 1.734, 17.46], [4.26, 5.203, 18.432], [7.332, 7.303, 17.494], [5.956, 9.61, 23.678], [3.865, 7.172, 18.007], [9.457, 4.362, 23.671], [3.728, 0.411, 18.328], [0.953, 10.007, 15.696], [2.086, 9.08, 17.393], [0.749, 5.578, 19.687], [5.958, 1.55, 23.611], [7.707, 4.05, 21.854], [5.954, 6.801, 23.618], [1.85, 6.778, 12.911], [2.908, 3.113, 15.445], [4.11, 8.793, 14.522], [4.178, 3.089, 18.045], [1.281, 8.179, 15.035], [2.705, 5.093, 10.411], [1.374, 3.603, 16.756], [8.958, 1.508, 12.712], [2.495, 5.194, 16.966], [6.796, 5.584, 15.478], [7.559, 8.468, 13.473], [8.027, 10.007, 18.358], [7.804, 9.298, 15.891], [6.091, 7.498, 15.231], [2.215, 7.175, 16.638], [3.981, 4.706, 14.802], [5.351, 9.195, 17.123], [7.813, 2.16, 17.856], [5.088, 5.152, 16.543], [9.557, 0.754, 16.242]]}, "structure_after_r2SCAN": {"cell_angstrom": [10.5, 10.5, 29.0], "elements": "Si Si O O O Si O Si Si O O Si O O Si O O O O O O Si O O Si Si Si Si O O O Si O O O O Si O Si O O O O O Si O O O Si O O Si O Si O O Si O O O Si O Si O O O O O Si O Si O Hf O Hf O O O O O O O O O Hf Hf Hf Hf O O O O O O O Hf Hf Hf O O O O O Hf Hf O O O O Hf O Hf O O O Hf O Hf Hf O Hf O O Hf O O O O Hf Hf Hf O Hf O O O O O Hf O Hf O O O Ca O Ca O O O Sn Ca O Sn Ca O O O Sn Sn O O O O", "tags": "11010011101110000100101101000010011000100000001101111100010111110011101111111111112121212122211211222122222122221212212212121221212111212111122211111111111111111111", "positions_angstrom": [[9.139, 5.039, 13.137], [5.782, 7.573, 9.638], [6.332, 1.3, 5.322], [3.394, 4.558, 12.717], [5.314, 8.679, 8.53], [4.929, 1.329, 6.176], [4.506, 2.874, 10.764], [8.269, 3.885, 10.708], [1.136, -0.076, 12.067], [9.841, 3.925, 7.05], [7.154, 2.827, 11.194], [6.652, 8.173, 16.181], [1.906, 2.876, 11.37], [1.359, 10.039, 5.569], [8.41, 9.022, 7.517], [3.289, 8.158, 5.749], [5.456, 6.79, 6.546], [8.326, 5.198, 11.619], [3.045, 9.826, 7.762], [9.927, 9.384, 7.088], [4.57, 6.636, 10.118], [8.284, 3.799, 7.511], [0.343, 0.937, 11.036], [8.667, 3.583, 13.736], [10.483, 0.13, 6.214], [8.909, 9.733, 16.674], [7.74, 1.018, 6.097], [6.879, 6.454, 7.24], [4.402, 2.863, 6.256], [0.426, 1.409, 7.084], [1.509, 9.053, 11.212], [3.821, 6.833, 6.528], [3.861, 0.31, 5.486], [5.528, 1.518, 12.693], [5.999, 9.731, 13.716], [8.003, 7.577, 6.912], [0.567, 2.962, 7.476], [3.082, 6.84, 8.007], [0.57, 2.498, 10.609], [7.867, 2.301, 7.083], [8.279, 9.181, 9.109], [9.19, 0.723, 5.343], [6.716, 6.516, 8.859], [3.444, 5.372, 5.902], [4.472, 10.071, 8.535], [1.948, 3.514, 6.901], [7.678, 1.227, 14.279], [3.918, 10.15, 10.072], [2.856, 9.693, 6.132], [7.961, 4.196, 16.537], [9.664, 3.111, 11.124], [3.531, 5.8, 9.207], [6.52, 8.396, 10.818], [6.138, 0.782, 14.021], [8.104, 3.951, 9.103], [0.556, 2.949, 9.094], [3.469, 4.04, 6.852], [5.395, 1.306, 15.348], [7.447, 10.14, 6.879], [0.325, -0.113, 13.454], [5.811, 1.927, 11.183], [3.78, 8.283, 12.165], [3.231, 3.797, 11.331], [0.16, 5.406, 12.92], [3.98, 4.497, 8.357], [5.157, 0.792, 7.71], [2.718, 0.318, 12.246], [6.392, 0.585, 10.28], [3.166, 9.489, 11.362], [7.414, 4.981, 6.815], [7.426, 9.758, 10.439], [8.352, 9.954, 11.704], [7.816, 3.773, 18.589], [3.362, 6.464, 14.66], [7.667, 0.76, 19.233], [9.314, 2.451, 19.672], [2.864, -0.057, 15.07], [2.707, 5.024, 19.413], [5.949, 4.433, 13.911], [2.584, 8.461, 19.656], [0.548, 3.698, 18.209], [6.358, 5.167, 18.883], [2.557, 9.404, 23.306], [6.342, 2.552, 19.619], [2.555, 2.72, 21.78], [4.471, 1.612, 19.24], [6.054, 7.968, 21.786], [0.774, 8.675, 18.706], [4.305, 6.565, 21.3], [0.044, -0.012, 18.928], [9.556, 9.4, 23.31], [7.804, 9.087, 21.493], [2.554, 1.343, 23.252], [6.048, 7.889, 19.606], [9.563, 7.835, 19.64], [4.307, 0.054, 22.877], [3.675, 1.289, 16.247], [8.635, 2.458, 15.592], [2.555, 6.594, 23.255], [0.805, 9.087, 21.49], [0.808, 6.566, 21.299], [10.206, 8.786, 16.816], [0.805, 3.837, 21.487], [6.055, 2.72, 21.78], [7.806, 0.053, 22.878], [2.553, 4.152, 23.306], [7.803, 6.567, 21.299], [2.564, 2.228, 19.748], [4.304, 1.316, 21.296], [7.806, 5.303, 22.879], [0.808, 1.315, 21.294], [9.555, 2.719, 21.78], [9.05, 5.244, 19.148], [6.056, 4.148, 23.309], [5.845, 0.025, 19.372], [4.305, 5.304, 22.881], [7.806, 1.315, 21.295], [7.761, 6.887, 19.115], [0.806, 5.303, 22.878], [9.556, 6.59, 23.253], [0.747, 1.781, 19.067], [4.306, 3.838, 21.492], [10.455, 3.058, 15.36], [9.555, 7.969, 21.784], [0.908, 6.672, 17.916], [4.308, 9.09, 21.489], [9.555, 1.339, 23.248], [8.394, 6.173, 14.085], [2.556, 7.97, 21.783], [4.438, 8.796, 18.617], [0.806, 0.054, 22.876], [1.64, 1.519, 17.118], [4.363, 5.029, 18.192], [7.387, 7.028, 17.098], [6.055, 9.398, 23.314], [3.939, 6.977, 17.739], [9.556, 4.15, 23.307], [3.806, 0.224, 18.009], [1.018, 9.826, 15.434], [2.163, 8.904, 17.107], [0.812, 5.368, 19.361], [6.056, 1.338, 23.247], [7.806, 3.838, 21.49], [6.052, 6.589, 23.255], [1.949, 6.639, 12.755], [3.033, 2.939, 15.137], [4.204, 8.638, 14.334], [4.242, 2.93, 17.749], [1.373, 8.002, 14.753], [2.662, 5.064, 10.358], [1.481, 3.41, 16.42], [9.02, 1.409, 12.574], [2.593, 5.004, 16.639], [6.942, 5.441, 15.301], [7.615, 8.283, 13.223], [8.083, 9.71, 18.052], [7.879, 9.091, 15.573], [6.154, 7.32, 14.881], [2.303, 6.997, 16.374], [4.122, 4.584, 14.626], [5.418, 8.972, 16.796], [7.907, 1.921, 17.568], [5.226, 5.002, 16.335], [9.622, 0.527, 15.982]]}, "run_times": ["melt and quench of 2 cells with the learned potential PET-MAD, 64 runs (164 atoms): 2,916 to 5,098 s each on 4 vCPUs (AMD EPYC, Intel Xeon).", "r²SCAN relaxation, 128 runs (164 atoms): 119 to 1,020 s each on 16 vCPUs (AMD EPYC, Intel Xeon).", "HSE06 single point, 2 runs (164 atoms): 821 to 843 s each on 16 vCPUs (Intel Xeon)."]}